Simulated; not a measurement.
{"formula": "Au2Zn2Bi", "space_group": "I4/mmm", "property": "Mössbauer parameters", "of": {"nucleus": "197Au"}, "method": {"name": "r²SCAN", "program": "dft", "known_error": "Those of linear gold(I) were 11 to 38% too small, and those of square-planar gold(III) up to 1.9 mm/s off, most of all where the measured one is near zero."}, "notes": ["Spin–orbit coupling is left out, which can move the gradients at and beside Au and Bi. In our tests it moved some heavy elements' by next to nothing, and Bi's in Bi₂Se₃ by over half.", "The line was fitted to shifts from −1.47 to +2.45 mm/s, so one outside that range may be further off."], "structure": {"cell": {"a": 3.903, "c": 12.827}, "sites": [["Au", "4e", 0, 0, 0.3865], ["Zn", "4d", 0, 0.5, 0.25], ["Bi", "2a", 0, 0, 0]], "relaxed_in": "r²SCAN", "starting_structure": "a calculated one from the Alexandria database"}, "values": {"sites": {"Au": {"isomer_shift_mm_per_s": null, "quadrupole_splitting_mm_per_s": -1.89, "Vzz_1e21_V_per_m2": -17.8, "asymmetry": 0, "Vzz_axis": "along c (towards a neighbouring Au)"}}}, "ground_state": {"method": "r²SCAN", "program": "dft", "energy_above_hull_meV_per_atom": 82, "magnetic_order": "none"}, "notes_on_the_results": {"notes": ["The parameters are for atoms at rest. Velocities are for the γ ray of 77.3 keV. The splitting has the sign of eQVzz, for the ground level's tabulated quadrupole moment Q of +547 mb (Stone, IAEA, INDC(NDS)-0833, 2021).", "At Au the isomer shift comes out as +3.63 mm/s.", "By Löwdin's projections in the DFT code, Au's d orbitals hold 9.73 electrons, and dxy + dx²−y² − (dxz + dyz)/2 − dz² is +0.02, with z along the axis of Vzz. These counts move charge from anions to cations, so they compare only between sites with like neighbours, and to about 0.03 electron. A positive imbalance makes Vzz more positive, but uneven p orbitals, which aren't counted, often outweigh it.", "The isomer shift is against a source in Pt, from the density at the nucleus by a straight line that is fitted to the measured shifts of 12 sites. It misses those by nearly a fifth of their range, so the shift isn't given as a value."]}, "run_times": {"this_property": ["r²SCAN single point with electric field gradients (5 atoms, 3,969 k-points): 25 s on 4 vCPUs (Intel Xeon).", "r²SCAN single point with electric field gradients on a coarser k-mesh as a check (5 atoms, 1,944 k-points): 24 s on 4 vCPUs (Intel Xeon).", "r²SCAN single point (5 atoms, 972 k-points): 9 s on 4 vCPUs (AMD EPYC).", "Together these used 3.9 vCPU-minutes."]}}